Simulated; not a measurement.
{"formula": "Cs2HfF6", "space_group": "P-3m1", "property": "relaxed structure and ground state", "method": {"name": "LDA", "program": "dft", "in_general": "The crystal is relaxed with density functional theory in a plane-wave PAW code, using LDA, the local density approximation, with spin. DFT starts from a learned potential's guess (PET-MAD or PET-OMat) where that lies near the starting structure, and from the starting structure too where the guess goes far. A few collinear magnetic orders are tried wherever a moment survives, and the relaxation keeps the starting symmetry unless such an order lowers it. All this is at 0 K, for perfectly ordered crystals, without zero-point energy, spin–orbit coupling, a Hubbard U or long-range dispersion forces.", "caveats": ["Its PAW files were made for PBE, and in tests two programs' LDA formation energies typically differed by 0.01 eV per atom, and by 0.02 in oxides."]}, "structure": {"cell": {"a": 6.185, "c": 4.792}, "sites": [["Cs", "2d", "1/3", "2/3", 0.2987], ["Hf", "1a", 0, 0, 0], ["F", "6i", 0.1549, 0.8451, 0.7717]], "relaxed_in": "LDA", "starting_structure": "a measured one from the Crystallography Open Database", "before_relaxation": {"space_group": "P-3m1", "cell": {"a": 6.39, "c": 5}, "sites": [["Cs", "2d", "1/3", "2/3", 0.308], ["Hf", "1a", 0, 0, 0], ["F", "6i", 0.16, 0.84, 0.802]]}}, "values": {"volume_Å3_per_atom": 17.64, "density_g_per_cm3": 5.84, "formation_energy_eV_per_atom": -3.651, "band_gap_eV": 7.44, "least_direct_gap_eV": 7.44, "magnetic_order": "none"}, "measured": ["Measured at an unlisted temperature: a = 6.390 Å and c = 5.000 Å (Bode and Teufer, Zeitschrift für anorganische und allgemeine Chemie 283, 18, 1956; COD 1534289). The relaxed volume is 10.2% smaller. In the measured cell, the relaxed fractional coordinates put every atom within 0.17 Å of its measured place."], "notes_on_the_results": {"notes": ["Relaxed Cs₂HfF₆: space group P-3m1, 9 atoms in the primitive cell, 17.64 Å³ per atom, 5.84 g/cm³", "Neighbours: Cs has 12 F (3 at 2.96, 6 at 3.11 and 3 at 3.17 Å) [CsF₁₂ anticuboctahedron]. Hf has 6 F at 1.99 Å [HfF₆ octahedron]. F has 1 Hf at 1.99 Å and 4 Cs (1 at 2.96, 2 at 3.11 and 1 at 3.17 Å). The shortest Cs–Hf distance is 3.85 Å.", "Formation energy: −3.651 eV per atom, from bcc Cs (space group Im-3m), hcp Hf (space group P6_3/mmc) and F₂ molecules.", "Magnetism: no moments survive from a start with parallel spins.", "Band gap (LDA): 7.44 eV, direct, at Γ."]}, "run_times": {"this_calculation": ["LDA single point, 2 runs (9 atoms): 2 s (252 k-points) and 4 s (80 k-points, spin-polarised) on 4 vCPUs (AMD EPYC).", "LDA relaxation (9 atoms, 80 k-points, 6 steps): 7 s on 4 vCPUs (AMD EPYC).", "LDA single point with band energies, 2 runs (9 atoms, 80 k-points): 1 s (bands at 4 k-points) and 4 s (bands at 68 k-points) on 4 vCPUs (AMD EPYC).", "Together these used 72 vCPU-seconds."]}}